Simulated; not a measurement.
{"formula": "WAlB", "space_group": "Cmcm", "property": "shifts of the vibrations at Γ with pressure", "method": {"name": "harmonic modes at Γ, from force constants by perturbation theory in r²SCAN, in cells with 2% less and more volume, with the shape and atoms relaxed", "program": "The DFT code, with our own scripts for the modes and their slopes", "known_error": "In our only test on a metal, Sb, the slope was nearly twice the measured one, while in 14 insulators without moments, half of 62 measured slopes, all under 10 cm⁻¹ per GPa, were met within 0.4."}, "notes": ["A Grüneisen parameter is −d ln ν/d ln V, and a slope is that times the frequency over the bulk modulus, both at zero pressure and 0 K.", "In our tests, two codes' Grüneisen parameters differed by up to 0.15 for lines above 170 cm⁻¹, and mostly by up to 0.4 for those from 90 to 150, and none under 90 was compared. For a line near 90 cm⁻¹ that pressure softens fast, they were −5.9 and −4.4.", "In our tests on 20 non-magnetic metals in r²SCAN, 1.5 times the k-points along each axis changed the highest line's Grüneisen parameter by 3% or less in 18, and by 10 and 14% in the other two.", "The k-points can move a metal's low modes far: in our tests a denser mesh raised one by half in one metal, and made a large imaginary one real in another.", "The values leave out spin–orbit coupling."], "caution": "Some of these results are doubtful; see the notes after them.", "values": {"highest_mode_slope_cm-1_per_GPa": 3.9, "highest_mode_gruneisen_parameter": 1.26, "least_gruneisen_parameter_of_modes_from_50_cm-1": 1.22, "modes": [{"frequency_cm-1": 133, "symmetry": "B1g", "allowed_in": "Raman", "gruneisen_parameter": 2.2, "slope_cm-1_per_GPa": 1.2, "kinetic_energy_and_motion": "W 99%"}, {"frequency_cm-1": 153, "symmetry": "B3g", "allowed_in": "Raman", "gruneisen_parameter": 1.5, "slope_cm-1_per_GPa": 0.9, "kinetic_energy_and_motion": "W 99%"}, {"frequency_cm-1": 195, "symmetry": "Ag", "allowed_in": "Raman", "gruneisen_parameter": 1.53, "slope_cm-1_per_GPa": 1.2, "kinetic_energy_and_motion": "W 98%"}, {"frequency_cm-1": 235, "symmetry": "B1u", "allowed_in": "infrared", "gruneisen_parameter": 1.53, "slope_cm-1_per_GPa": 1.5, "kinetic_energy_and_motion": "Al 88%"}, {"frequency_cm-1": 241, "symmetry": "B3u", "allowed_in": "infrared", "gruneisen_parameter": 1.55, "slope_cm-1_per_GPa": 1.5, "kinetic_energy_and_motion": "Al 88%"}, {"frequency_cm-1": 301, "symmetry": "B2u", "allowed_in": "infrared", "gruneisen_parameter": 2.09, "slope_cm-1_per_GPa": 2.6, "kinetic_energy_and_motion": "Al 80%, W 16%"}, {"frequency_cm-1": 361, "symmetry": "B3g", "allowed_in": "Raman", "gruneisen_parameter": 1.95, "slope_cm-1_per_GPa": 2.9, "kinetic_energy_and_motion": "Al 99%"}, {"frequency_cm-1": 377, "symmetry": "B1g", "allowed_in": "Raman", "gruneisen_parameter": 1.9, "slope_cm-1_per_GPa": 2.9, "kinetic_energy_and_motion": "Al 98%"}, {"frequency_cm-1": 418, "symmetry": "Ag", "allowed_in": "Raman", "gruneisen_parameter": 1.57, "slope_cm-1_per_GPa": 2.7, "kinetic_energy_and_motion": "Al 95%"}, {"frequency_cm-1": 444, "symmetry": "B1u", "allowed_in": "infrared", "gruneisen_parameter": 1.72, "slope_cm-1_per_GPa": 3.1, "kinetic_energy_and_motion": "B 95%"}, {"frequency_cm-1": 481, "symmetry": "B1g", "allowed_in": "Raman", "gruneisen_parameter": 1.89, "slope_cm-1_per_GPa": 3.7, "kinetic_energy_and_motion": "B 98%"}, {"frequency_cm-1": 487, "symmetry": "B3u", "allowed_in": "infrared", "gruneisen_parameter": 1.92, "slope_cm-1_per_GPa": 3.8, "kinetic_energy_and_motion": "B 95%"}, {"frequency_cm-1": 576, "symmetry": "B2u", "allowed_in": "infrared", "gruneisen_parameter": 1.22, "slope_cm-1_per_GPa": 2.9, "kinetic_energy_and_motion": "B 91%"}, {"frequency_cm-1": 654, "symmetry": "Ag", "allowed_in": "Raman", "gruneisen_parameter": 1.26, "slope_cm-1_per_GPa": 3.4, "kinetic_energy_and_motion": "B 98%; stretches B–B"}, {"frequency_cm-1": 751, "symmetry": "B3g", "allowed_in": "Raman", "gruneisen_parameter": 1.26, "slope_cm-1_per_GPa": 3.9, "kinetic_energy_and_motion": "B 99%; stretches B–B"}], "bulk_modulus_GPa": 243, "percent_change_of_axes_for_1_percent_of_volume": {"a": 0.33, "b": 0.38, "c": 0.29}}, "structure": {"cell": {"a": 3.203, "b": 13.916, "c": 3.105}, "sites": [["W", "4c", 0, 0.0902, 0.25], ["Al", "4c", 0, 0.3001, 0.25], ["B", "4c", 0, 0.4655, 0.25]], "relaxed_in": "r²SCAN", "starting_structure": "a calculated one from the Materials Project"}, "ground_state": {"method": "r²SCAN", "program": "dft", "energy_above_hull_meV_per_atom": 0, "magnetic_order": "none"}, "notes_on_the_results": {"notes": ["If it's really a metal, free electrons largely hide the infrared lines.", "A separate calculation of its harmonic spectrum, by frozen waves, found no imaginary mode at its own wavevectors."]}, "run_times": {"this_property": ["r²SCAN relaxation in a fixed cell, 8 runs (6 atoms, 1,200 k-points): from 7 s (1 step) to 12 s (4 steps) on 16 vCPUs (AMD EPYC), summing to 75 s.", "r²SCAN DFPT Γ-point phonons with their ground state, 3 runs (6 atoms, 1,200 k-points): 2.5 to 2.6 min each on 16 vCPUs (AMD EPYC), summing to 7.6 min.", "Together these used 2.4 vCPU-hours."]}}